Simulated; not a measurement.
{"formula": "ZrFe5Si3", "space_group": "P4/mmm", "property": "magnetocrystalline anisotropy and orbital moments", "method": {"name": "r²SCAN with spin–orbit coupling, in the projected form, by second variation, summed by tetrahedra, without the spins' canting", "program": "dft", "known_error": "On 20 ferromagnetic metals in our tests, given their measured structures and orders, it had the measured easy direction for 16 and the anisotropy constant within a factor of two for 10, but another order can reverse its sign. r²SCAN has no unique form for spins that can tilt. On 60 random magnets with small cells, in the DFT code but with smearing, older PAW data and coarser k-meshes, the spin–orbit part in its multicollinear form, which we trust less, differed from the projected form's by a median of 21%, and had the other sign for 6."}, "notes": ["These values belong to the calculated collinear order, which may well not be the real one, and another order would have others.", "In the calculated order, spins are parallel out to 5.18 Å, and opposed in all of the Fe2–Fe2 pairs at 5.27 Å and in none of the Fe1–Fe2 pairs at 5.76 Å. An element's sites are numbered as they come in the structure. The real crystal's pattern can be another.", "The anisotropy is for 0 K, and includes the dipolar energy. We haven't tested the orbital moments against measurements.", "The remaining notes are on the crystal's structure and ground state.", "r²SCAN puts the magnetic metals Cr, Fe and Co too low in energy beside many of their compounds, so one that has been made can seem unstable, most of all where that element is among its competing phases.", "r²SCAN can give a metal moments that are too large, or that the real one lacks, and can choose the wrong order."], "caution": "The crystal's structure or ground state is in some doubt; see the notes after the results.", "values": {"anisotropy_constant_MJ_per_m3": -0.84, "anisotropy_energy_meV_per_magnetic_atom": -0.12, "easy_plane_at_right_angles_to": "c", "direction_is_clear_of_the_k_point_error": true, "orbital_moments_μB": {"spins along c": {"Fe1": 0.045, "Fe2": 0.057, "Si1": -0.003}, "spins along a": {"Fe1": 0.046, "Fe2": 0.052, "Si1": -0.004}}}, "structure": {"cell": {"a": 3.662, "c": 8.728}, "sites": [["Zr", "1a", 0, 0, 0], ["Fe", "1d", 0.5, 0.5, 0.5], ["Fe", "4i", 0, 0.5, 0.3021], ["Si", "1b", 0, 0, 0.5], ["Si", "2h", 0.5, 0.5, 0.1337]], "relaxed_in": "r²SCAN", "starting_structure": "a calculated one, made by putting other elements into a structure from the Materials Project or the Crystallography Open Database and relaxing it with the learned potential PET-OMat"}, "ground_state": {"method": "r²SCAN", "program": "dft", "energy_above_hull_meV_per_atom": 13, "magnetic_order": "antiferromagnetic"}, "notes_on_the_results": {"notes": ["Spin–orbit coupling is added to the collinear state by second variation. In r²SCAN the spin moments within atomic spheres are Fe1 ±2.56, Fe2 ±2.50, Si1 ±0.13 μB.", "The spins lie in the plane at right angles to c. Along c they cost 0.123 meV per magnetic atom more, so K = −0.84 MJ/m³, to within about 0.02 from the k-points and how they are summed.", "In meV per magnetic atom, the energy along a less that along c is made of −0.001 from spin–orbit coupling in second variation with smearing, +0.004 from removing the smearing and −0.126 from the dipolar fields between the atoms (without a sample's shape). Half the change in each element's spin–orbit energy is Zr −0.020, Fe +0.020, Si −0.002. That splits what two elements cause together equally between them, and would add up to the first part if second order were exact. The shares leave out what removing the smearing adds, so they are at best a rough guide to which element causes the anisotropy.", "Orbital moments are means over a site's atoms, projected on orthogonalised (Löwdin) atomic orbitals, in second variation, and positive where parallel to the atom's spin.", "The dipolar part is summed over the spin density of the run without spin–orbit coupling. It leaves out each atom's field on itself, taking an atom to be all the points that lie nearest to it.", "In its projected form, r²SCAN sees the spin density only along the direction that is being tested, so a tilt of the spins away from that direction has no exchange field. Symmetry lets the spins cant when they lie along some of these directions. The projected form leaves out the energy of that canting, which can exceed the whole anisotropy, and reverse its sign.", "By the DFT code's own check, second variation's spin–orbit part may be off even in sign, through terms of higher order in the coupling or too coarse a k-mesh.", "The finest k-mesh has 1,600 points. The directions' energies are summed on it by tetrahedra, which have no smearing but converge more slowly with the k-mesh. The density, the spin and orbital moments and the elements' shares have a Gaussian smearing of 0.1 eV. The PAW data and the cutoff, of 561 eV, are the defaults of the DFT code.", "The remaining notes are on the crystal's structure and ground state.", "The crystal's relaxation moved far from the starting structure."]}, "run_times": {"this_property": ["r²SCAN single point (18 atoms, 200 k-points, spin-polarised): 43 s on 8 vCPUs (Intel Xeon).", "NumPy and SciPy, dipolar sum over the spin density: 15 s on 8 vCPUs (Intel Xeon).", "r²SCAN single point with force-theorem magnetic anisotropy, continued from the converged state (18 atoms, 200 k-points, 1,600-point k-mesh for the non-self-consistent bands, spin-polarised): 7.2 min on 8 vCPUs (Intel Xeon).", "Together these used 65 vCPU-minutes."]}}